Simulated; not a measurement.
{"formula": "RbCr5S8", "space_group": "C2/m", "property": "phonon spectrum", "method": {"name": "harmonic phonons by finite displacements in r²SCAN", "program": "The DFT code for the forces and phonopy 4.13 for the interpolation, with our own scripts for the force constants and sums", "known_error": "In our tests of r²SCAN on magnetic insulators, mostly with a U, the highest optical frequency at Γ, without any longitudinal shift, was typically 1% from the measured one and at worst 35% (17 crystals), and the entropy, which lacks the spins' part, up to 22% too low (4)."}, "notes": ["The force constants are from frozen waves at 6 distinct wavevectors, on a superlattice that is at least 7 Å across.", "The LO–TO splitting is from Born charges and ε∞ found by perturbation theory with PBEsol+U, on the crystal as relaxed in PBEsol+U, with a U of 2.8 eV on Cr, so the longitudinal modes and the highest frequency are less sure than the rest.", "The optical frequencies at Γ are without the shift of the longitudinal modes.", "On a superlattice under 10 Å across the displacements may be off by 5% or more, since it has few of the long waves on which they rest.", "The sums over the modes are given whether or not the crystal survives to each temperature, and leave out anharmonicity, thermal expansion and the spins' part.", "An instability between the calculated wavevectors could be missed, as could a weak one to a uniform strain.", "The Debye temperature is that of a Debye spectrum with the same mean frequency, and can lie far from the usual one, which rests on the sound waves.", "The dispersion's lines are in the reciprocal axes of the conventional cell, and run from Γ up to the wave that doubles the primitive cell. A point with * is interpolated, which is least sure for the lowest branches, and can make a real mode imaginary. At ζ = 0 the longitudinal modes have their shift for that direction. On a superlattice under 10 Å across, a low mode with * can be off by half or more, as one was in our test of HfVGe.", "Wavevectors q are in the reciprocal axes of the conventional cell.", "The remaining notes are on the crystal's structure and ground state.", "r²SCAN can choose the wrong magnetic order, or give one to a crystal that really has none."], "caution": "The crystal's structure or ground state is in some doubt; see the notes after the results.", "values": {"has_imaginary_modes": false, "highest_frequency_cm-1": 388, "optical_frequencies_at_gamma_cm-1": [55, 58, 79, 100, 106, 124, 127, 148, 157, 158, 158, 180, 181, 219, 227, 253, 256, 256, 261, 276, 279, 293, 295, 301, 302, 303, 304, 305, 307, 321, 328, 330, 333, 337, 343, 354, 358, 375, 376], "highest_longitudinal_frequency_at_gamma_cm-1": 383, "frequencies_at_zone_boundary_cm-1": {"q = (1/2, 1/2, 1/2)": [34, 62, 108, 143, 150, 153, 160, 160, 167, 173, 176, 180, 184, 200, 210, 224, 232, 235, 243, 251, 256, 272, 275, 288, 292, 298, 299, 305, 306, 308, 309, 315, 317, 319, 322, 329, 330, 331, 335, 340, 342, 352], "q = (1/2, 1/2, 0)": [34, 62, 109, 144, 150, 152, 158, 162, 166, 172, 172, 183, 185, 203, 213, 224, 230, 235, 242, 252, 253, 274, 276, 288, 294, 296, 299, 301, 302, 309, 311, 314, 317, 320, 320, 324, 325, 333, 336, 344, 345, 353], "q = (0, 0, 1/2)": [41, 49, 53, 55, 68, 80, 91, 102, 108, 134, 134, 147, 154, 163, 185, 186, 215, 234, 244, 253, 256, 275, 277, 278, 292, 297, 299, 302, 304, 306, 308, 308, 319, 335, 338, 338, 343, 346, 355, 356, 376, 386], "q = (1, 0, 1/2)": [46, 53, 55, 58, 65, 95, 96, 100, 105, 112, 117, 156, 162, 167, 180, 187, 222, 227, 251, 256, 259, 260, 271, 277, 293, 296, 298, 304, 306, 306, 309, 310, 331, 332, 332, 337, 344, 349, 355, 359, 370, 375], "q = (1, 0, 0)": [49, 51, 54, 63, 65, 81, 97, 97, 113, 124, 137, 148, 156, 166, 167, 176, 220, 240, 251, 251, 256, 265, 275, 275, 293, 296, 302, 304, 306, 307, 308, 320, 322, 332, 335, 335, 338, 349, 351, 354, 384, 387]}, "dispersion_cm-1": {"(ζ, 0, 0)": {"ζ = 0": [0, 0, 0, 58, 58, 80, 101, 106, 124, 127, 148, 157, 158, 158, 180, 181, 219, 227, 253, 256, 258, 261, 276, 279, 293, 295, 301, 302, 303, 305, 306, 307, 321, 328, 330, 335, 337, 354, 355, 370, 376, 379], "ζ = 1/2*": [29, 33, 49, 59, 63, 78, 96, 97, 125, 125, 146, 152, 157, 163, 170, 178, 220, 233, 252, 254, 256, 264, 276, 277, 291, 298, 302, 303, 304, 305, 307, 312, 322, 330, 331, 335, 338, 352, 353, 361, 379, 385], "ζ = 1": [49, 51, 54, 63, 65, 81, 97, 97, 113, 124, 137, 148, 156, 166, 167, 176, 220, 240, 251, 251, 256, 265, 275, 275, 293, 296, 302, 304, 306, 307, 308, 320, 322, 332, 335, 335, 338, 349, 351, 354, 384, 387]}, "(0, ζ, 0)": {"ζ = 0": [0, 0, 0, 55, 60, 79, 100, 106, 124, 127, 148, 157, 158, 158, 180, 181, 219, 227, 256, 257, 261, 261, 276, 279, 293, 295, 301, 302, 303, 304, 305, 321, 322, 328, 330, 333, 343, 354, 356, 358, 375, 376], "ζ = 1/2*": [34, 62, 109, 144, 151, 152, 157, 162, 167, 168, 175, 182, 187, 203, 213, 224, 231, 233, 243, 251, 253, 270, 283, 285, 295, 295, 299, 301, 301, 308, 313, 316, 317, 320, 321, 323, 326, 332, 337, 344, 345, 353], "ζ = 1": [49, 51, 54, 63, 65, 81, 97, 97, 113, 124, 137, 148, 156, 166, 167, 176, 220, 240, 251, 251, 256, 265, 275, 275, 293, 296, 302, 304, 306, 307, 308, 320, 322, 332, 335, 335, 338, 349, 351, 354, 384, 387]}, "(0, 0, ζ)": {"ζ = 0": [0, 0, 0, 56, 58, 82, 100, 106, 124, 127, 148, 157, 158, 161, 180, 181, 220, 227, 253, 256, 261, 262, 276, 279, 293, 296, 301, 302, 303, 305, 305, 307, 327, 328, 330, 337, 340, 348, 354, 359, 376, 381], "ζ = 1/4*": [26, 32, 52, 54, 57, 76, 94, 101, 124, 132, 140, 152, 155, 161, 183, 185, 215, 232, 250, 253, 256, 272, 276, 279, 293, 296, 300, 302, 302, 305, 307, 308, 322, 331, 335, 338, 342, 348, 353, 358, 374, 385], "ζ = 1/2": [41, 49, 53, 55, 68, 80, 91, 102, 108, 134, 134, 147, 154, 163, 185, 186, 215, 234, 244, 253, 256, 275, 277, 278, 292, 297, 299, 302, 304, 306, 308, 308, 319, 335, 338, 338, 343, 346, 355, 356, 376, 386]}}, "density_of_states": {"bin_width_cm-1": 20, "percent_of_modes": [0, 1, 2, 4, 2, 4, 4, 7, 6, 4, 4, 5, 6, 6, 7, 14, 13, 7, 2, 0]}, "mean_frequency_cm-1": 239, "mean_frequency_by_element_cm-1": {"Rb": 66, "Cr": 230, "S": 266}, "debye_temperature_of_the_mean_frequency_K": 458, "widest_gap_cm-1": 0, "zero_point_energy_meV_per_atom": 44.4, "vibrational_free_energy_meV_per_atom": {"50 K": 44, "100 K": 42, "200 K": 29, "298 K": 7, "600 K": -102, "1000 K": -304}, "vibrational_entropy_J_per_K_mol_atoms": {"50 K": 2.0, "100 K": 6.8, "200 K": 17.4, "298 K": 25.7, "600 K": 42.0, "1000 K": 54.5}, "isochoric_heat_capacity_J_per_K_mol_atoms": {"50 K": 3.8, "100 K": 10.9, "200 K": 19.3, "298 K": 22.1, "600 K": 24.2, "1000 K": 24.7}, "isochoric_specific_heat_at_298_K_J_per_g_K": 0.514, "mean_on_site_force_constant_N_per_m": {"Rb": 25, "Cr": 185, "S": 144}, "rms_displacement_along_one_axis_at_298_K_Å": {"Rb": 0.166, "Cr": 0.075, "S": 0.079}, "rms_displacement_along_one_axis_at_0_K_Å": {"Rb": 0.058, "Cr": 0.042, "S": 0.048}, "rms_displacement_by_axis_at_298_K_Å": {"Rb": {"a": 0.214, "b": 0.121, "c": 0.167}, "Cr": {"a": 0.076, "b": 0.071, "c": 0.079}, "S": {"a": 0.08, "b": 0.076, "c": 0.083}}}, "structure": {"cell": {"a": 18.008, "b": 3.501, "c": 8.736, "beta": 105.38}, "sites": [["Rb", "2a", 0, 0, 0], ["Cr", "2d", 0, 0.5, 0.5], ["Cr", "4i", 0.1607, 0, 0.481], ["Cr", "4i", 0.2051, 0, 0.8331], ["S", "4i", 0.0761, 0, 0.6496], ["S", "4i", 0.2605, 0, 0.3414], ["S", "4i", 0.3281, 0, 0.015], ["S", "4i", 0.4126, 0, 0.6665]], "relaxed_in": "r²SCAN", "starting_structure": "a measured one from the Crystallography Open Database"}, "ground_state": {"method": "r²SCAN", "program": "dft", "energy_above_hull_meV_per_atom": 0, "magnetic_order": "antiferromagnetic"}, "notes_on_the_results": {"notes": ["The zone's boundary is listed only where a wave doubles the cell. The softest mode there has 100% of its kinetic energy on Rb, and moves the atoms mostly along a. Rb moves furthest.", "The spectrum has no gap wider than 6 cm⁻¹.", "The forces are those of its calculated antiferromagnetic order at 0 K.", "The remaining notes are on the crystal's structure and ground state.", "Without a U, the gap in r²SCAN of a compound with moments on an open d shell can be several times too narrow."]}, "run_times": {"this_property": ["r²SCAN single point, 122 runs (spin-polarised): from 38 s (28 atoms, 56 k-points) to 96 s (56 atoms, 28 k-points) on 16 vCPUs (AMD EPYC), summing to 2.2 h.", "PBEsol+U single point, 2 runs (28 atoms, spin-polarised): 9 s (40 k-points) and 20 s (96 k-points) on 16 vCPUs (AMD EPYC).", "PBEsol+U relaxation (28 atoms, 40 k-points, spin-polarised, 5 steps): 13 s on 16 vCPUs (AMD EPYC).", "PBEsol+U single point with band energies, 2 runs (28 atoms, 96 k-points, spin-polarised): 33 s (bands at 33 k-points) and 34 s (bands at 34 k-points) on 16 vCPUs (AMD EPYC).", "PBEsol+U DFPT permittivity and Born charges with their ground state (28 atoms, 54 k-points, further k-points of its own for the field's response, spin-polarised): 2.6 min on 16 vCPUs (AMD EPYC).", "phonopy, phonon spectrum and thermal properties from given force constants (14 atoms): 14 s on 4 vCPUs (Intel Xeon).", "phonopy, phonon density of states from given force constants (14 atoms): 6 s on 4 vCPUs (Intel Xeon).", "phonopy, phonon dispersion from given force constants (14 atoms): 1 s on 4 vCPUs (Intel Xeon).", "Together these used 37 vCPU-hours."]}}